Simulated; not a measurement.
{"formula": "CoPdP", "space_group": "P4/nmm", "property": "surface energy and work function", "of": {"face": "(1 0 0)", "termination": "CoPdP, with CoPdP at 1.79 Å beneath it as cut"}, "method": {"name": "r²SCAN on a slab", "program": "dft", "known_error": "In our r²SCAN tests, work functions were 0.2 eV too low on average and up to 0.7 (37 faces of 16 crystals), and five elements' mean surface energies within 21% of measurement; compounds' are untested."}, "notes": ["The slab has no spin, so any moment that Co would take up at the face is left out.", "The surface stress is rough: in our test on one face of a metal, it went from 0.8 to 1.9 N/m with the mesh and the thickness.", "The slab is bare and stoichiometric. A learned potential (PET-OMat) chose its cut and starting positions, from which r²SCAN relaxed it. A reconstruction may have been missed, and no other thickness was tried."], "structure": {"origin_choice": 2, "cell": {"a": 3.584, "c": 5.801}, "sites": [["Co", "2a", 0.75, 0.25, 0], ["Pd", "2c", 0.25, 0.25, 0.3808], ["P", "2c", 0.25, 0.25, 0.7806]], "relaxed_in": "r²SCAN", "starting_structure": "a calculated one from the Materials Project", "slab": {"atoms": 24, "thickness_A": 14.3, "surface_cell": {"a": 3.58, "b": 5.8, "gamma": 90.0}}}, "values": {"surface_energy_J_per_m2": 1.75, "work_function_eV": 4.87, "tensile_surface_stress_averaged_over_directions_N_per_m": 1.6, "outer_atoms_move_out_from_slab_middle_A": {"Co": -0.05, "Pd": -0.27, "P": 0.03}}, "ground_state": {"method": "r²SCAN", "program": "dft", "energy_above_hull_meV_per_atom": 0, "magnetic_order": "none"}, "notes_on_the_results": {"notes": ["The cut breaks 19.2 Pd–P (2.70 Å), 9.6 Co–Co (2.53 Å), 9.6 Co–P (2.20 Å), 9.6 Co–Pd (2.84 Å) and 9.6 Pd–Pd (2.89 Å) bonds per nm², for the two new faces together.", "Another cut of this face gives 1.77 J/m²."]}, "run_times": {"this_property": ["The learned potential PET-OMat, first guess at the structure, which DFT may not use (6 atoms): 11 s on 4 vCPUs (AMD EPYC).", "The learned potential PET-OMat, screening and relaxations of candidate slabs, 3 runs (at most 112 atoms): from 40 s (1 face) to 1.8 min (12 faces) on 16 vCPUs, summing to 3.1 min.", "r²SCAN relaxation in a fixed cell, 4 runs (cell with vacuum): from 15 s (18 atoms, 121 k-points, 4 steps) to 2.0 min (48 atoms, 44 k-points, 5 steps) on 16 vCPUs (AMD EPYC), summing to 3.6 min.", "r²SCAN single point, 5 runs: from 13 s (18 atoms, 256 k-points, cell with vacuum) to 2.2 min (48 atoms, 80 k-points, cell with vacuum) on 16 vCPUs, summing to 4.0 min.", "r²SCAN single point, 3 runs (6 atoms): from 19 s (3,072 k-points) to 48 s (2,816 k-points) on 4 vCPUs (AMD EPYC), summing to 98 s.", "Together these used 3.0 vCPU-hours.", "These runs were for 4 cuts of its faces together."]}}